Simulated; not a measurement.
{"formula": "TiVTe4", "space_group": "C2/m", "property": "band gap", "method": {"name": "HSE06, without phonons or spin–orbit coupling", "program": "dft", "known_error": "In our tests HSE06 left no gap in two magnets that are measured to have one of about 1 eV or more."}, "notes": ["The calculation keeps the crystal's symmetry, so it could miss a gap that needs orbitals or charges to order, or atoms to pair.", "The remaining notes are on the crystal's structure and ground state.", "r²SCAN+rVV10 can give a metal moments that are too large, or that the real one lacks, and can choose the wrong order."], "caution": "The crystal's structure or ground state is in some doubt; see the notes after the results.", "structure": {"cell": {"a": 14.683, "b": 3.724, "c": 6.493, "beta": 115.92}, "sites": [["Ti", "2a", 0, 0, 0], ["V", "2d", 0, 0.5, 0.5], ["Te", "4i", 0.1275, 0, 0.4625], ["Te", "4i", 0.371, 0, 0.0393]], "relaxed_in": "r²SCAN+rVV10", "starting_structure": "a calculated one from the Alexandria database"}, "values": {"band_gap_eV": 0.0}, "ground_state": {"method": "r²SCAN+rVV10", "program": "dft", "energy_above_hull_meV_per_atom": 48, "band_gap_eV": 0.0, "band_gap_with_spin_orbit_eV": 0.0, "magnetic_order": "antiferromagnetic", "kind_of_order_is_decided_in_this_method": false}, "notes_on_the_results": {"notes": ["The remaining notes are on the crystal's structure and ground state.", "The magnetic order is undecided, since the lowest states are too close to rank with confidence."]}, "run_times": {"this_property": ["HSE06 single point with band energies (12 atoms, 70 k-points, bands at 6 k-points, spin-polarised): 1.9 min on 16 vCPUs (AMD EPYC).", "HSE06 single point with band energies (12 atoms, 70 k-points, bands at 6 k-points, spin-polarised): 69 s on 32 vCPUs (Intel Xeon).", "PBEsol+U single point, 4 runs (12 atoms, 8 k-points, spin-polarised): 7 to 12 s each on 4 vCPUs (AMD EPYC), summing to 40 s.", "PBEsol+U search for the lowest filling of the orbitals (12 atoms, 8 k-points, spin-polarised, light settings): 58 s on 4 vCPUs (AMD EPYC).", "Together these used 75 vCPU-minutes."]}}